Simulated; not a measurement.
{"formula": "TiPdPtCu", "space_group": "F-43m", "property": "Bader charges", "method": {"name": "r²SCAN, with Bader's analysis of the density", "program": "our DFT code", "known_error": "In our tests on over 100 crystals, our DFT code's and VASP's mean charges of an element differed by 0.01 e in the median, and by about 0.3 e at most, in perchlorates, where our DFT code's match a calculation with all the electrons."}, "notes": ["A Bader charge is not an oxidation state: in a salt it's usually smaller, and in an alloy it also counts how the atoms share the space.", "Our own script averages the atoms' charges, and gives any maximum of the density on a bond between two like atoms of a non-metal or metalloid to those atoms.", "Electrons between the atoms, as in an electride, count as an atom's unless the density has a maximum there.", "The values leave out spin–orbit coupling."], "values": {"mean_charges_e": {"Ti": 1.62, "Pd": -0.58, "Pt": -1.18, "Cu": 0.15}, "mean_basin_volumes_Å3": {"Ti": 9.1, "Pd": 16.7, "Pt": 20.2, "Cu": 11.3}}, "structure": {"cell": {"a": 6.118}, "sites": [["Ti", "4a", 0, 0, 0], ["Pd", "4c", 0.25, 0.25, 0.25], ["Pt", "4d", 0.75, 0.75, 0.75], ["Cu", "4b", 0.5, 0.5, 0.5]], "relaxed_in": "r²SCAN", "starting_structure": "a calculated one from the Alexandria database"}, "ground_state": {"method": "r²SCAN", "program": "our DFT code", "energy_above_hull_meV_per_atom": 82, "magnetic_order": "none"}, "notes_on_the_results": {"notes": ["The remaining notes are on the crystal's structure and ground state.", "The crystal lies 82 meV per atom above another structure of this formula, one from OQMD in space group I-4m2."]}, "run_times": {"this_property": ["Our DFT code, r²SCAN single point with Bader charges (4 atoms, 15×15×15 k-mesh): 22 s on 4 vCPUs (Intel Xeon)."]}}